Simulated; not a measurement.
{"material": "amorphous SiO₂/largely crystalline HfO₂ with an oxide layer of 50% Sn and 50% Sr", "family": "dipole layers between amorphous silica and largely crystalline hafnia", "design": {"dopant": "Sr", "codopant": "Sn", "share": 50}, "added_cations_1e14_per_cm2": {"Sn": 3.63, "Sr": 3.63}, "method": "Learned potentials made this structure. NEP89 quenched the two films, and PET-MAD relaxed them, and then, with every mass set to 25 u, melted the middle of the stack at 5000 K, held it at 3200 K for 4.5 ps, cooled it to 1400 K in 9 ps and then to 100 K, and relaxed it. r²SCAN at 500 eV (PAW, Γ point, dipole correction) then relaxed it for up to 12 steps, towards 0.12 eV/Å. Atoms tagged 0 stayed where the potentials put them, and those tagged 2 moved as one body. The undoped stacks' and crystalline oxides' values were calculated beforehand in the DFT code, with the same PAW files. A threshold shift is the vacuum step of a blank, which is the same stack with a layer of HfO₂, less this stack's.", "check_against_measurements": "This method missed its check: for six elements, differences between mean shifts were 0.32 V off, where 0.25 was allowed and predicting no change gives 0.44. That supports a large change's direction, and not its size. The other quantities are unchecked. No measured shift was compared for Sn. Measured with Sr alone, in other stacks: the most negative of five caps of unknown dose (Kirsch et al., Applied Physics Letters, 2008), whose shifts were 0.25 to 0.6 V in size (Sivasubramani et al., VLSI Symposium 2007).", "limits": "There is no silicon channel, gate metal or fixed charge, and the layer was put at the interface by hand. The potentials have no explicit long-range electrostatics. PET-MAD's energies favour large dipoles more than r²SCAN's do, so it probably exaggerates differences between layers. The slab's free faces can set its gap. The melt's height is fixed by an assumed volume for each oxide, which the added thickness mostly repeats.", "note": "This is one small glass. Its step scatters from glass to glass by 0.6 to 1.2 V, depending on the layer, so only the mean of many is a prediction. A state's shares are as the DFT code divides it among the atoms, and another division would give other shares.", "zero_of_the_shifts": "The blank only adds HfO₂ to HfO₂, which should shift nothing, yet its vacuum step lies 0.26 ± 0.05 V from that of the stack with no layer, for an unknown cause. So the zero of these shifts is unsure by about that much, and those from the blank were mostly more negative than the measured ones.", "threshold_shift_of_all_cells_V": {"mean": -0.624, "standard_error": 0.077, "cells": 123, "mean_from_the_stack_with_no_layer": -0.378}, "r2SCAN": {"vacuum_step_hafnia_less_silica_eV": -1.122, "slab_gap_eV": 3.001, "highest_filled_state_shares": {"O": 0.93, "Si": 0.05, "Hf": 0.0, "Sn": 0.0, "Sr": 0.01}, "lowest_empty_state_shares": {"O": 0.58, "Si": 0.04, "Hf": 0.01, "Sn": 0.34, "Sr": 0.03}, "threshold_shift_V": -0.555, "largest_force_left_eV_per_angstrom": 0.142, "dopants": {"Sn": {"effective_coordination_number": 4.86, "oxygen_bond_angstrom": 2.017, "share_of_its_oxygens_on_Si": 0.5, "share_of_its_oxygens_on_Hf": 0.33}, "Sr": {"effective_coordination_number": 5.91, "oxygen_bond_angstrom": 2.595, "share_of_its_oxygens_on_Si": 0.67, "share_of_its_oxygens_on_Hf": 0.42}}, "Si_O_Si_bridges": 40, "oxygens_on_one_Si": 16, "O_O_bonds": 0}, "structure_from_the_learned_potentials": {"cell_angstrom": [10.5, 10.5, 29.0], "elements": "O O O O Si O O Si Si Si O O Si O O O O Si Si O O O O O Si Si O Si O O O O O Si Si Si O Si Si Si Si O O O O O O Si O O O O O O O O O O Si Si Si O O Si O O Si O O O Si O O O Hf O O Hf O O O Hf O O Hf O Hf Hf O O O O Hf Hf Hf O O O Hf Hf O O O O O O O Hf Hf Hf Hf O O Hf Hf O O O O Hf O O Hf Hf O Hf O Hf O O O Hf O O O O O O Hf O O O O O Sn Sn O Sr O O O Sr O O Sn O Sn Sr O O O O O Sr", "tags": "01001011111001110110111010011010100000000111001001101010000100000110111021211212122221222112111221122222221111111222111112112112121212122222121111111111111111111111", "positions_angstrom": [[6.782, 2.084, 7.382], [2.229, 6.705, 12.78], [2.41, 1.189, 8.179], [6.141, 0.869, 5.142], [2.163, 0.153, 15.097], [6.708, 7.78, 6.411], [6.546, 7.514, 9.878], [10.419, 0.973, 11.348], [10.055, 5.254, 9.728], [5.734, 8.085, 13.236], [0.528, 4.62, 12.878], [4.824, 8.987, 5.263], [7.979, 6.825, 6.829], [5.175, 2.298, 11.982], [4.439, 6.14, 9.838], [9.764, 3.918, 10.7], [10.348, 5.186, 8.064], [2.374, 0.57, 9.624], [8.131, 7.471, 9.695], [9.706, 1.882, 7.785], [1.323, 1.312, 10.611], [9.322, 2.843, 15.528], [8.678, 6.0, 10.076], [5.014, 4.557, 7.579], [4.823, 2.073, 10.48], [10.426, 5.354, 6.449], [1.465, 5.712, 5.997], [9.734, 3.733, 12.342], [2.066, 9.466, 9.322], [2.702, 5.34, 8.275], [9.948, 2.101, 12.473], [10.083, 3.88, 5.892], [10.212, 7.149, 12.94], [9.359, 0.531, 8.619], [7.016, 2.098, 5.769], [4.957, 0.007, 5.87], [5.346, 5.989, 5.321], [6.513, 0.741, 8.239], [1.21, 9.049, 7.903], [5.143, 7.518, 5.93], [9.977, 2.309, 6.238], [8.867, 8.613, 10.54], [9.482, 5.335, 15.926], [8.562, 4.162, 13.45], [9.336, 6.486, 5.953], [7.905, 10.429, 8.258], [3.745, 0.755, 10.42], [2.366, 6.455, 7.148], [0.948, 1.643, 5.903], [5.126, 9.562, 13.56], [6.042, 1.342, 9.649], [7.331, 5.355, 7.018], [2.082, 9.224, 14.341], [8.602, 1.874, 5.429], [4.188, 3.434, 9.713], [1.222, 7.476, 7.693], [6.362, 3.542, 5.369], [3.753, 7.246, 6.794], [2.174, 0.802, 6.583], [5.588, 6.635, 10.863], [5.979, 4.816, 6.299], [10.334, 9.829, 8.178], [5.356, 10.391, 7.468], [4.13, 4.898, 8.896], [1.809, 9.721, 6.555], [4.876, 7.791, 11.836], [0.8, 6.148, 12.26], [3.577, 0.885, 5.763], [9.315, 0.936, 10.176], [0.73, 6.031, 10.617], [8.506, 4.24, 15.177], [8.545, 7.534, 8.148], [7.699, 5.548, 22.031], [7.916, 3.999, 17.895], [2.447, 6.667, 22.328], [0.193, 7.141, 17.947], [0.875, 1.149, 14.81], [9.449, 1.416, 22.329], [9.504, 1.687, 20.217], [7.697, 8.074, 21.839], [9.113, 9.182, 19.419], [4.197, 4.083, 23.428], [4.189, 2.827, 21.845], [5.947, 8.04, 23.791], [2.447, 1.418, 22.329], [7.619, 6.549, 18.073], [5.949, 6.666, 22.323], [4.196, 9.332, 23.426], [2.45, 5.233, 23.858], [3.877, 9.827, 19.114], [2.157, 10.282, 16.673], [0.694, 8.073, 21.842], [7.671, 7.779, 19.701], [2.457, 0.57, 18.442], [4.238, 3.129, 19.64], [5.95, 5.232, 23.851], [0.695, 2.824, 21.847], [6.259, 9.153, 19.345], [3.287, 6.36, 14.491], [5.948, 1.416, 22.328], [9.448, 2.788, 23.799], [2.445, 8.04, 23.797], [5.947, 10.48, 23.854], [2.448, 10.482, 23.855], [4.197, 0.301, 22.036], [7.697, 2.824, 21.844], [6.03, 4.132, 19.473], [9.515, 5.403, 18.058], [7.78, 2.912, 19.648], [0.829, 3.193, 19.687], [4.43, 8.006, 19.65], [4.521, 6.8, 18.073], [7.689, 1.253, 18.419], [0.697, 9.329, 23.426], [7.698, 9.328, 23.424], [9.448, 10.479, 23.856], [3.535, 1.052, 14.793], [4.201, 1.747, 18.152], [5.961, 6.817, 20.301], [9.638, 0.422, 18.56], [0.973, 9.906, 19.188], [7.698, 0.299, 22.037], [2.719, 5.705, 18.102], [6.195, 5.082, 17.619], [9.447, 8.037, 23.794], [0.476, 8.062, 19.673], [2.593, 4.344, 19.798], [7.699, 4.082, 23.424], [5.876, 1.656, 20.193], [9.447, 5.231, 23.853], [2.263, 6.33, 16.199], [0.698, 4.08, 23.43], [2.464, 1.782, 20.191], [5.946, 2.791, 23.796], [3.466, 4.513, 14.4], [0.698, 0.297, 22.036], [0.7, 5.546, 22.037], [2.446, 2.791, 23.801], [9.45, 6.665, 22.324], [4.189, 8.076, 21.842], [9.53, 4.157, 19.739], [4.197, 5.55, 22.036], [0.736, 1.832, 18.18], [9.442, 6.749, 20.204], [5.768, 0.401, 18.518], [9.094, 8.737, 12.48], [0.902, 4.517, 17.942], [5.761, 3.997, 13.402], [6.203, 5.516, 11.744], [6.943, 4.536, 15.626], [5.673, 10.184, 16.685], [1.385, 3.511, 15.492], [4.179, 4.35, 17.707], [7.301, 8.033, 12.997], [9.187, 0.914, 15.008], [9.167, 9.582, 14.253], [5.457, 0.441, 14.912], [0.181, 8.113, 15.661], [5.154, 7.04, 14.347], [0.138, 10.042, 12.036], [2.431, 7.152, 19.821], [9.517, 10.407, 16.687], [7.168, 1.355, 14.574], [2.813, 9.206, 12.087]]}, "structure_after_r2SCAN": {"cell_angstrom": [10.5, 10.5, 29.0], "elements": "O O O O Si O O Si Si Si O O Si O O O O Si Si O O O O O Si Si O Si O O O O O Si Si Si O Si Si Si Si O O O O O O Si O O O O O O O O O O Si Si Si O O Si O O Si O O O Si O O O Hf O O Hf O O O Hf O O Hf O Hf Hf O O O O Hf Hf Hf O O O Hf Hf O O O O O O O Hf Hf Hf Hf O O Hf Hf O O O O Hf O O Hf Hf O Hf O Hf O O O Hf O O O O O O Hf O O O O O Sn Sn O Sr O O O Sr O O Sn O Sn Sr O O O O O Sr", "tags": "01001011111001110110111010011010100000000111001001101010000100000110111021211212122221222112111221122222221111111222111112112112121212122222121111111111111111111111", "positions_angstrom": [[6.782, 2.084, 7.382], [2.684, 6.548, 12.53], [2.41, 1.189, 8.179], [6.141, 0.869, 5.142], [2.778, 0.164, 14.632], [6.708, 7.78, 6.411], [6.66, 7.383, 9.983], [10.556, 0.926, 11.252], [10.227, 5.258, 9.707], [6.356, 7.822, 13.305], [0.955, 4.516, 12.686], [4.824, 8.987, 5.263], [7.979, 6.825, 6.829], [5.228, 2.176, 11.984], [4.506, 6.105, 9.883], [9.988, 3.883, 10.604], [10.348, 5.186, 8.064], [2.408, 0.566, 9.613], [8.239, 7.464, 9.714], [9.706, 1.882, 7.785], [1.373, 1.431, 10.486], [9.906, 2.875, 15.24], [8.933, 6.083, 10.165], [5.014, 4.557, 7.579], [4.847, 2.066, 10.479], [10.426, 5.354, 6.449], [1.465, 5.712, 5.997], [10.093, 3.702, 12.221], [2.105, 9.455, 9.3], [2.702, 5.34, 8.275], [10.165, 2.049, 12.424], [10.083, 3.88, 5.892], [10.71, 7.127, 12.799], [9.359, 0.531, 8.619], [7.016, 2.098, 5.769], [4.957, 0.007, 5.87], [5.346, 5.989, 5.321], [6.513, 0.741, 8.239], [1.21, 9.049, 7.903], [5.143, 7.518, 5.93], [9.977, 2.309, 6.238], [8.916, 8.698, 10.465], [10.152, 5.384, 15.614], [8.981, 4.248, 13.283], [9.336, 6.486, 5.953], [7.905, 10.429, 8.258], [3.791, 0.704, 10.391], [2.366, 6.455, 7.148], [0.948, 1.643, 5.903], [5.92, 9.386, 13.24], [6.06, 1.336, 9.645], [7.331, 5.355, 7.018], [2.682, 9.27, 13.818], [8.602, 1.874, 5.429], [4.184, 3.416, 9.71], [1.222, 7.476, 7.693], [6.362, 3.542, 5.369], [3.753, 7.246, 6.794], [2.174, 0.802, 6.583], [5.821, 6.283, 10.851], [5.979, 4.816, 6.299], [10.334, 9.829, 8.178], [5.356, 10.391, 7.468], [4.13, 4.898, 8.896], [1.809, 9.721, 6.555], [5.262, 7.214, 12.144], [1.22, 6.062, 12.104], [3.577, 0.885, 5.763], [9.356, 0.936, 10.178], [1.002, 5.976, 10.477], [9.1, 4.301, 14.991], [8.545, 7.534, 8.148], [8.513, 5.581, 21.557], [8.685, 4.14, 17.554], [3.261, 6.7, 21.853], [1.061, 7.196, 17.529], [1.49, 1.162, 14.363], [10.263, 1.449, 21.855], [10.325, 1.732, 19.74], [8.511, 8.107, 21.365], [9.94, 9.25, 18.959], [5.011, 4.116, 22.953], [5.003, 2.86, 21.37], [6.762, 8.073, 23.316], [3.261, 1.451, 21.855], [8.416, 6.686, 17.634], [6.763, 6.699, 21.848], [5.011, 9.366, 22.951], [3.264, 5.266, 23.383], [4.652, 9.851, 18.587], [2.771, 10.214, 16.202], [1.508, 8.107, 21.367], [8.466, 7.894, 19.244], [3.252, 0.601, 17.906], [4.998, 3.163, 19.17], [6.765, 5.265, 23.377], [1.51, 2.857, 21.372], [7.031, 9.242, 18.929], [3.977, 6.251, 14.118], [6.763, 1.449, 21.853], [10.262, 2.822, 23.325], [3.259, 8.073, 23.323], [6.762, 10.513, 23.38], [3.263, 10.515, 23.381], [5.011, 0.334, 21.561], [8.511, 2.857, 21.369], [6.784, 4.175, 19.092], [10.27, 5.503, 17.754], [8.558, 2.966, 19.201], [1.612, 3.22, 19.234], [5.217, 8.069, 19.206], [5.284, 6.838, 17.656], [8.487, 1.322, 17.955], [1.512, 9.362, 22.952], [8.512, 9.361, 22.95], [10.263, 10.512, 23.382], [4.191, 1.011, 14.435], [5.003, 1.782, 17.644], [6.774, 6.873, 19.819], [10.46, 0.486, 18.093], [1.789, 9.989, 18.745], [8.512, 0.332, 21.563], [3.441, 5.761, 17.711], [6.886, 5.248, 17.308], [10.261, 8.07, 23.319], [1.287, 8.152, 19.224], [3.353, 4.385, 19.395], [8.514, 4.115, 22.95], [6.664, 1.689, 19.718], [10.261, 5.264, 23.379], [2.96, 6.323, 15.791], [1.512, 4.114, 22.956], [3.271, 1.8, 19.692], [6.761, 2.824, 23.321], [4.136, 4.412, 14.115], [1.512, 0.33, 21.562], [1.514, 5.579, 21.563], [3.261, 2.824, 23.327], [10.264, 6.698, 21.85], [5.003, 8.109, 21.367], [10.323, 4.196, 19.369], [5.011, 5.583, 21.562], [1.554, 1.901, 17.661], [10.24, 6.799, 19.714], [6.572, 0.464, 18.037], [9.454, 8.604, 12.341], [1.647, 4.574, 17.556], [6.371, 3.697, 13.275], [6.484, 4.975, 11.34], [7.54, 4.607, 15.418], [6.486, 10.178, 16.241], [1.988, 3.497, 15.189], [4.911, 4.401, 17.34], [7.853, 7.528, 12.879], [9.76, 0.977, 14.589], [9.4, 9.599, 14.015], [6.091, 0.399, 14.486], [0.863, 8.185, 15.283], [5.802, 7.003, 14.581], [0.388, 9.984, 11.836], [3.229, 7.196, 19.401], [10.253, 10.479, 16.237], [7.703, 1.486, 14.162], [3.459, 8.908, 11.664]]}, "run_times": ["melt and quench of 2 cells with the learned potential PET-MAD, 64 runs (164 atoms): 2,154 to 6,388 s each on 4 vCPUs (AMD EPYC, Intel Xeon).", "r²SCAN relaxation, 127 runs (164 atoms): 113 to 1,072 s each on 16 vCPUs (AMD EPYC, Intel Xeon).", "HSE06 single point, 3 runs (164 atoms): 432 to 1,224 s each on 16 vCPUs (AMD EPYC, Intel Xeon)."]}